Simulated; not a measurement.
{"formula": "Na2InVF8", "space_group": "Cmmm", "property": "relaxed structure and formation energy", "method": {"name": "r²SCAN+U (U = 1 eV on V)", "program": "dft", "known_error": "On oxides and halides with a U in our tests, it missed measured formation enthalpies by 0.03 eV per atom and volumes by 1% on average. Its competing phases and elements may have used any of our builds. Put on one zero, their energies agreed within 0.13 meV per atom in nine of ten, but about one magnetic run in fifty ended in another state."}, "notes": ["A learned potential took the relaxation's first steps, and DFT finished it. No distortion of lower symmetry was looked for, except any that an order of spins or orbitals brings, so the crystal may be unstable against one.", "The hull is built from a list of measured and predicted phases of these elements, in the same method. Most of those were relaxed by a learned potential and then loosely by DFT, which in a few left the potential's cell as it was.", "The energies of the metals with a U, and of O₂, F₂ and Cl₂, each have a shift that is fitted to measured formation enthalpies.", "In our tests on fluorides of Cr and Co, the method favoured the metal's higher valence by about 0.2 eV per metal atom, which bears on the energy above the hull.", "A label such as F1 counts that element's sites, in the structure's order.", "The formation energy is relative to bcc Na, tetragonal In, V's fitted energy and F₂'s fitted energy.", "Our list of phases has no other structure of this formula, so none was compared.", "In our tests on five chlorides and bromides, the gap in r²SCAN with a U was up to 1.5 eV too narrow. We have tested no fluoride, whose gap may be several eV too narrow.", "r²SCAN+U can choose the wrong magnetic order, or give one to a crystal that really has none."], "caution": "Some of these results are doubtful; see the notes after them.", "structure": {"cell": {"a": 6.945, "b": 7.16, "c": 6.524}, "sites": [["Na", "4k", 0, 0, 0.2575], ["In", "2b", 0.5, 0, 0], ["V", "2c", 0.5, 0, 0.5], ["F", "4g", 0.2104, 0, 0], ["F", "4h", 0.2292, 0, 0.5], ["F", "8n", 0, 0.3214, 0.2642]], "relaxed_in": "r²SCAN+U (U = 1 eV on V)", "before_relaxation": {"source": "a calculated one from the Alexandria database", "space_group": "Cmmm", "cell": {"a": 7.071, "b": 7.366, "c": 6.629}, "sites": [["Na", "4k", 0, 0, 0.2571], ["In", "2b", 0.5, 0, 0], ["V", "2c", 0.5, 0, 0.5], ["F", "4g", 0.2117, 0, 0], ["F", "4h", 0.2288, 0, 0.5], ["F", "8n", 0, 0.323, 0.2638]]}}, "values": {"formation_energy_eV_per_atom": -3.024, "energy_above_hull_meV_per_atom": 20, "band_gap_eV": 1.8, "gap_is_direct": false, "least_direct_gap_eV": 1.83, "density_g_per_cm3": 3.72, "volume_Å3_per_atom": 13.51, "magnetic_order": "ferromagnetic", "kind_of_order_is_decided_in_this_method": false, "net_moment_μB_per_formula_unit": 2.0, "dimensions_of_bonding": 3, "is_polar": false, "nearest_neighbours_Å": {"V–F": 1.88, "In–F": 2.01, "Na–F": 2.23}, "neighbours": {"Na": "6 F (2 at 2.23, 2 at 2.24 and 2 at 2.30 Å) [NaF₆ octahedron, angles 82 to 94°]", "In": "6 F (2 at 2.01 and 4 at 2.15 Å) [InF₆ octahedron, angles 73 to 107°]", "V": "6 F (2 at 1.88 and 4 at 2.00 Å) [VF₆ octahedron, angles 79 to 101°]", "F1": "1 In at 2.01 Å and 2 Na at 2.23 Å", "F2": "1 V at 1.88 Å and 2 Na at 2.24 Å", "F3": "1 V at 2.00 Å, 1 In at 2.15 Å and 1 Na at 2.30 Å"}, "shortest_distances_of_other_pairs_Å": {"Na–Na": 3.16, "In–V": 3.26, "Na–V": 3.82, "Na–In": 3.86}, "lowest_mixture_of_other_formulas": [{"formula": "NaInF4", "space_group": "P2_1", "share_of_atoms": 0.5, "formation_energy_eV_per_atom": -2.914, "structure_is_from": "our own calculations"}, {"formula": "NaVF4", "space_group": "P2_1/c", "share_of_atoms": 0.5, "formation_energy_eV_per_atom": -3.175}], "energy_above_that_mixture_meV_per_atom": 20}, "notes_on_the_results": {"notes": ["Another state ties with parallel spins, which are shown by convention.", "The lowest orders that were compared lie within 1 meV per magnetic atom of each other, so in this method the crystal would order only below about 10 K, if at all, unless other pairs of spins couple more strongly.", "Through its 6 F, Na shares edges with 2 Na, and corners with 4 In and 4 V. Through its 6 F, In shares edges with 2 V, and corners with 8 Na. Through its 6 F, V shares edges with 2 In, and corners with 8 Na.", "The magnetic order is undecided, since the lowest states are too close to rank with confidence.", "Occupations of the d shells' natural orbitals, out of 1 for each spin, with U = 1 eV on V: V, majority 0.99 × 2, 0.22, 0.17, 0.12 and minority 0.19, 0.15, 0.09, 0.08, 0.05.", "The electrons with a U may settle in several states, and this is the lowest that a search found in this cell.", "The band gap is indirect, from Γ to the zone-boundary point k = (0.5, 0.5, 0). Both edges of the gap belong to the majority spin. The least direct gap within one spin lies at Γ. Here k is in the reciprocal axes of the conventional cell."]}, "run_times": {"relaxation_and_ground_state": ["The learned potential PET-OMat, first guess at the structure, which DFT may not use (12 atoms): 10 s on 4 vCPUs (AMD EPYC).", "r²SCAN+U single point, 13 runs: from 8 s (12 atoms, 72 k-points, light settings) to 44 s (12 atoms, 256 k-points, spin-polarised) on 4 vCPUs (Intel Xeon), summing to 4.6 min.", "r²SCAN+U single point (24 atoms, 128 k-points, spin-polarised): 16 s on 16 vCPUs (Intel Xeon).", "r²SCAN+U search for the lowest filling of the orbitals, 2 runs (12 atoms, 3×3×3 k-mesh, spin-polarised, light settings): 11 to 39 s each on 4 vCPUs (Intel Xeon).", "r²SCAN+U relaxation (12 atoms, 72 k-points, spin-polarised, 6 steps): 10 s on 16 vCPUs (Intel Xeon).", "r²SCAN+U single point with band energies, 2 runs (12 atoms, 256 k-points, spin-polarised): 9 s (bands at 9 k-points) and 17 s (bands at 91 k-points) on 16 vCPUs (Intel Xeon).", "Together these used 36 vCPU-minutes."]}}